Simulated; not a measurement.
{"formula": "Ba3Al2ThO8", "space_group": "P-3m1", "property": "spin–orbit splittings at the band edges", "method": {"name": "r²SCAN with spin–orbit coupling", "program": "dft", "known_error": "In our tests on 11 semiconductors with no atom heavier than tellurium, r²SCAN's split-off energies were typically 5% under the measured ones (in Carrier and Wei, arXiv:cond-mat/0403409), while its gaps are usually too narrow, and its spin splittings have had only one test against measurement (Sakano et al., arXiv:1205.3005)."}, "notes": ["The bands, and so the gap, were made self-consistent with spin–orbit coupling, with no atom moved.", "The crystal has an inversion, which with time reversal keeps every level twofold, so no band's spins are split.", "The remaining notes are on the crystal's structure and ground state.", "The gap in r²SCAN is typically 20 to 30% too narrow, by our tests."], "structure": {"cell": {"a": 5.955, "c": 7.601}, "sites": [["Ba", "1a", 0, 0, 0], ["Ba", "2d", "1/3", "2/3", 0.3149], ["Al", "2d", "1/3", "2/3", 0.7818], ["Th", "1b", 0, 0, 0.5], ["O", "2d", "1/3", "2/3", 0.007], ["O", "6i", 0.1749, 0.8251, 0.687]], "relaxed_in": "r²SCAN", "starting_structure": "a calculated one from the Alexandria database"}, "values": {"r²SCAN_gap_without_the_coupling_eV": 4.56, "r²SCAN_gap_with_the_coupling_eV": 4.51, "valence_top_at": "Γ", "conduction_bottom_at": "Γ", "valence_spin_splitting_meV": 0, "valence_spin_splitting_coefficient_α_eV_Å": 0, "conduction_spin_splitting_meV": 0, "conduction_spin_splitting_coefficient_α_eV_Å": 0}, "ground_state": {"method": "r²SCAN", "program": "dft", "energy_above_hull_meV_per_atom": 66, "magnetic_order": "none"}, "notes_on_the_results": {"notes": ["Without the coupling, the conduction edge at Γ has three levels within 266 meV. With it, the second pair of levels there lies 263 meV higher than the first, and the third 274 meV higher. The closest fit to one threefold level has a split-off energy of 18 meV. That doesn't count as a value, since they may be unrelated f levels of Th.", "Without the coupling, the valence edge isn't a threefold level that lies clear of the other bands, so it gets no split-off energy."]}, "run_times": {"this_property": ["r²SCAN+SOC single point with band energies (14 atoms, 48 k-points, with a search for the band edges over many further k-points): 13 s on 16 vCPUs (Intel Xeon)."]}}